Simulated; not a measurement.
{"formula": "CaGe(BO3)2", "space_group": "R-3", "property": "Seebeck coefficient against doping and temperature", "of": {"carriers": "holes"}, "method": {"name": "Boltzmann equation at a constant relaxation time, on r²SCAN's bands with spin–orbit coupling", "program": "The DFT code and BoltzTraP2 26.3.1", "known_error": "In our only tests with gaps over 1 eV in r²SCAN, on three oxides and TiCoSb, whose gaps reach 2.2 eV, it fell short of all 14 measured coefficients, typically by a third."}, "notes": ["BoltzTraP2 interpolated the bands from 249 k-points that symmetry leaves distinct, and misses further points near the edges by about 1 meV.", "Each mass is that of one parabolic band with as many holes and the same conductivity or Seebeck coefficient.", "The values without an axis are for grains of all orientations side by side.", "While one sign of carrier conducts, the coefficient depends on how the relaxation time changes with energy, and not on its length. The second set of values has scattering in proportion to the density of states, which in doped crystals missed measurements by more, nearly always falling short, and sometimes had the wrong sign.", "Doping only moves the Fermi level in the static crystal's bands, which is crude at 10²¹ per cm³. Phonon drag and polarons are left out, and whether the crystal can be so doped or so heated isn't calculated.", "The remaining notes are on the crystal's structure and ground state.", "The gap in r²SCAN is typically 20 to 30% too narrow, by our tests."], "caution": "Some of these results are doubtful; see the notes after them.", "structure": {"cell": {"a": 4.708, "c": 15.637}, "sites": [["Ca", "3a", 0, 0, 0], ["Ge", "3b", 0, 0, 0.5], ["B", "6c", 0, 0, 0.2335], ["O", "18f", 0.0207, 0.4013, 0.9042]], "relaxed_in": "r²SCAN", "starting_structure": "a calculated one, made by putting other elements into a structure from the Materials Project or the Crystallography Open Database and relaxing it with the learned potential PET-OMat"}, "values": {"net_doping_per_cm3": [1e+18, 1e+19, 1e+20, 1e+21], "seebeck_coefficient_microvolt_per_K": {"300 K": [798, 600, 402, 209], "600 K": [869, 671, 472, 276], "900 K": [902, 704, 506, 308]}, "seebeck_coefficient_with_scattering_by_density_of_states_microvolt_per_K": {"300 K": [754, 556, 359, 171], "600 K": [844, 645, 447, 252], "900 K": [892, 694, 496, 299]}, "seebeck_coefficient_by_axis_microvolt_per_K": {"a": {"300 K": [798, 600, 402, 209], "600 K": [870, 672, 474, 277], "900 K": [902, 703, 505, 307]}, "c": {"300 K": [798, 599, 401, 204], "600 K": [861, 663, 465, 268], "900 K": [909, 711, 512, 315]}}, "conductivity_over_relaxation_time_1e18_per_ohm_m_s": {"300 K": [0.0058, 0.058, 0.58, 5.4], "600 K": [0.0042, 0.042, 0.42, 4.0], "900 K": [0.0034, 0.034, 0.34, 3.3]}, "conductivity_over_relaxation_time_by_axis_1e18_per_ohm_m_s": {"a": {"300 K": [0.0076, 0.076, 0.75, 7.0], "600 K": [0.0055, 0.055, 0.55, 5.3], "900 K": [0.0044, 0.044, 0.44, 4.3]}, "c": {"300 K": [0.0023, 0.023, 0.23, 2.2], "600 K": [0.0016, 0.016, 0.16, 1.5], "900 K": [0.0013, 0.013, 0.13, 1.2]}}, "fermi_level_below_the_valence_band_top_eV": {"300 K": [-0.19, -0.13, -0.07, 0.0], "600 K": [-0.42, -0.31, -0.19, -0.06], "900 K": [-0.68, -0.5, -0.32, -0.14]}, "conductivity_mass_in_electron_masses": {"300 K": [4.8, 4.8, 4.9, 5.2], "600 K": [6.7, 6.7, 6.8, 7.0], "900 K": [8.4, 8.4, 8.4, 8.6]}, "seebeck_mass_in_electron_masses": {"300 K": [11, 11, 11, 10], "600 K": [9.2, 9.2, 9.2, 9.0], "900 K": [7.9, 7.9, 7.9, 7.8]}, "highest_power_factor_over_relaxation_time_1e10_W_per_m_K2_s": {"300 K": 24, "600 K": 31, "900 K": 31}, "doping_at_that_power_factor_per_cm3": {"300 K": 1e+21, "600 K": 1e+21, "900 K": 1e+21}, "seebeck_coefficient_at_that_power_factor_microvolt_per_K": {"300 K": 209, "600 K": 276, "900 K": 308}, "gap_of_these_bands_eV": 5.5}, "ground_state": {"method": "r²SCAN", "program": "dft", "energy_above_hull_meV_per_atom": 6, "magnetic_order": "none"}, "notes_on_the_results": {"notes": ["The bands have a gap of 5.50 eV, against a gap of 5.50 eV without spin–orbit coupling.", "Within 0.3 eV of their top, the valence bands have maxima at the zone-boundary point k = (0.5, 0, 0.5) (3 valleys), at a point near k = (0.36, 0.3, 0.12) (2 valleys, 0.11 eV lower), at Γ (one valley, 0.15 eV lower) and at Γ (one valley, 0.16 eV lower). Here k is in the reciprocal axes of the conventional cell. Valleys with a barrier of under 15 meV between them count as one.", "The highest power factor is sought among the dopings of 10¹⁷ to 10²¹ per cm³ that give the coefficient the carriers' own sign, and leave the Fermi level within 0.5 eV of the gap. At 300, 600 and 900 K it is still rising at one of those limits."]}, "run_times": {"this_property": ["r²SCAN+SOC single point with band energies, 2 runs (10 atoms, 100 k-points): 11 s (bands at 74 k-points) and 24 s (bands at 215 k-points) on 16 vCPUs (AMD EPYC).", "BoltzTraP2, band interpolation and Boltzmann transport (10 atoms, 7 bands, 249 irreducible k-points): 9 s on 4 vCPUs (Intel Xeon).", "BoltzTraP2, band interpolation and search for valleys (10 atoms, 7 bands, 249 irreducible k-points): 3 s on 4 vCPUs (Intel Xeon).", "Together these used 10 vCPU-minutes."]}}